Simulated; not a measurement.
{"material": "amorphous As₁₁Sb₁₀Se₇₉", "family": "selector and phase-change alloys", "design": {"base": "Se", "second": "Sb", "second_percent": 10, "third": "As", "third_percent": 11, "fourth": null, "fourth_percent": 0}, "nominal_atomic_percent": {"As": 11.0, "Sb": 10.0, "Se": 79.0}, "method": "One cell of this glass. A learned potential (a NEP) made a melt of about 100 atoms at 1400 K. The DFT code then cooled it on r²SCAN+rVV10's own forces, from 1200 to 300 K at 14 K/ps under 0.3 GPa, at Γ, with large-core PAW datasets, a cutoff of 300 eV, a smearing of 0.15 eV, steps of 10 fs and a loose convergence of the electrons. It then relaxed the atoms and the volume at 0 K, with its usual datasets. One cell's values scatter about the glass's. The load was chosen to bring six trial glasses near their measured densities when a learned potential cooled them. So fast a quench leaves more disorder than a real glass has, and the composition may really crystallise or unmix. The DFT code calculated the cells in r²SCAN+rVV10 at Γ, without spin. A cell counts as relaxed if no force is over 0.15 eV/Å. A learned potential proposes how the ions follow a strain or a field, and directions in which it slides are pinned. That can leave one cell's modulus a fifth too high. The moduli are Voigt's averages, an upper bound. Neighbours are counted within 0.4 Å of the sum of their covalent radii but not across four-membered rings, and their means are over the atoms. The mean bond length averages each kind of bond's median. The formation energy is from the elements' crystals, in the same build and at the same cutoff but on their own k-meshes, with no correction. The electrons' responses are plain r²SCAN's. ε∞ and the Born charges are by perturbation theory, on a shifted 2×2×2 mesh. The spectrum is the DFT code's, of independent electrons on a 2×2×2 mesh, with the empty bands raised by HSE06's shift. Tauc's line is fitted where α is 100,000 to 400,000 per cm. The index is at 1550 nm, from that spectrum alone. The index leaves out the defects' absorption, below the Tauc gap or under 0.25 eV in r²SCAN. From that cut up to the foot of the range of Tauc's fit, or to 0.2 eV above the cut if that is higher, ε₂ is capped by a curve of Tauc's form, (1 − cut/E)², which is scaled to meet the spectrum there, so that ε₂ falls to zero with no step. That shape is a choice. The cut, and the share of ε₂ that the cap keeps, are the whole glass's. A nearly gapless cell's index can be a fifth from the others'. In plain r²SCAN this cell's gap is 1.41 eV at Γ, but 1.29 eV on the spectrum's mesh, so a gap at Γ overstates its band gap.", "check_against_measurements": "None of these values has been checked against measurements.", "atoms_in_the_cell": {"As": 12, "Sb": 10, "Se": 80}, "density_g_per_cm3": 4.351, "youngs_modulus_gpa": null, "mean_coordination": 2.216, "mean_bond_length_angstrom": 2.442, "formation_energy_ev_per_atom": -0.025, "static_dielectric_constant": 8.983, "refractive_index": 2.634, "tauc_gap_ev": 1.798, "bulk_modulus_gpa": null, "shear_modulus_gpa": null, "electronic_dielectric_constant": 7.109, "hse06_gap_between_levels_at_gamma_ev": 1.951, "failures": [], "structure_relaxed_by_dft": {"cubic_cell_side_angstrom": 14.766, "positions_angstrom": {"As": [[2.768, 7.983, 10.978], [1.581, 2.36, 0.183], [1.293, 8.935, 8.177], [13.084, 2.142, 5.27], [12.208, 10.394, 14.13], [4.798, 11.157, 11.194], [6.418, 1.585, 6.166], [9.254, 8.926, 12.834], [12.643, 0.776, 9.288], [1.333, 7.455, 0.027], [5.018, 3.471, 0.245], [0.585, 10.257, 12.69]], "Sb": [[2.494, 14.065, 11.541], [12.932, 3.284, 13.079], [10.063, 5.772, 12.323], [10.079, 9.742, 9.209], [6.186, 5.17, 4.551], [4.787, 2.611, 10.183], [3.194, 9.421, 4.885], [8.598, 2.945, 14.134], [2.794, 0.957, 7.075], [9.47, 2.37, 4.363]], "Se": [[14.455, 14.009, 8.971], [8.303, 11.626, 8.973], [1.245, 14.758, 0.368], [12.057, 13.579, 5.957], [10.976, 14.666, 7.682], [12.587, 5.285, 9.554], [13.52, 8.727, 12.934], [11.623, 1.083, 3.651], [12.62, 4.564, 5.023], [13.709, 8.767, 8.799], [8.296, 11.988, 6.658], [3.473, 13.214, 2.669], [4.127, 13.274, 13.512], [7.181, 10.093, 5.833], [0.931, 13.47, 5.298], [0.239, 1.755, 3.872], [11.984, 2.466, 0.602], [12.423, 11.375, 6.924], [13.067, 6.745, 7.79], [6.074, 7.23, 0.719], [14.601, 5.48, 4.192], [5.386, 2.721, 4.321], [6.985, 13.591, 0.774], [7.829, 14.156, 11.926], [0.728, 11.205, 0.201], [10.384, 4.22, 0.766], [9.45, 6.044, 9.791], [5.886, 8.157, 13.323], [13.925, 6.561, 0.63], [14.087, 12.275, 12.206], [14.123, 2.348, 8.161], [9.16, 14.206, 1.417], [3.657, 11.326, 6.644], [1.033, 8.358, 5.882], [3.97, 10.921, 13.459], [8.189, 8.028, 9.725], [13.694, 0.007, 14.718], [10.386, 13.212, 14.406], [9.342, 5.27, 6.407], [13.541, 0.795, 12.491], [8.867, 8.472, 6.139], [8.036, 0.302, 9.786], [4.892, 14.518, 6.073], [10.42, 9.044, 0.207], [4.442, 0.078, 9.952], [10.132, 14.584, 12.563], [1.485, 12.227, 3.374], [10.365, 10.69, 11.664], [13.585, 10.438, 1.369], [4.834, 8.953, 10.203], [4.277, 8.202, 1.884], [2.839, 2.489, 12.843], [3.389, 2.448, 1.746], [6.965, 2.878, 1.454], [1.399, 5.739, 13.082], [14.623, 4.747, 1.974], [7.222, 10.1, 13.367], [4.851, 7.906, 6.185], [1.969, 2.654, 5.189], [12.937, 10.35, 4.888], [3.553, 6.038, 12.176], [3.937, 3.177, 7.774], [13.62, 11.99, 9.868], [14.456, 3.869, 9.938], [4.955, 1.63, 13.417], [2.586, 6.533, 1.876], [1.447, 11.948, 7.036], [6.478, 11.473, 1.654], [7.442, 2.547, 10.008], [7.079, 5.015, 6.984], [10.732, 3.314, 11.659], [5.335, 12.069, 3.619], [8.139, 0.26, 4.966], [10.17, 3.071, 6.781], [3.859, 5.93, 5.359], [2.678, 11.829, 10.25], [9.943, 8.26, 4.054], [2.127, 6.833, 8.974], [10.926, 10.34, 3.659], [7.676, 5.168, 13.146]]}}, "notes_on_the_results": {"why_null": "Values of youngs_modulus_gpa, bulk_modulus_gpa and shear_modulus_gpa that aren't known to be sound are left out."}, "run_times": ["melt and quench on a learned NEP in LAMMPS, and an anneal on PET-MAD-S 1.6, of which only 4 hot melts are used here, 6 runs (97 to 103 atoms): 738 to 818 s each on 4 vCPUs (Intel Xeon).", "r²SCAN+rVV10 dynamics in the DFT code, for one of a quench's four stages, 16 runs (97 to 103 atoms): 183 to 338 s each on one H100.", "r²SCAN+rVV10 relaxation, 4 runs (97 to 103 atoms): 164 to 441 s each on 8 vCPUs (AMD EPYC, Intel Xeon).", "r²SCAN optical spectrum and HSE06 levels in the DFT code, 4 runs (97 to 103 atoms): 192 to 258 s each on 16 vCPUs (AMD EPYC).", "r²SCAN+rVV10 elastic constants in the DFT code, with the ions' moves proposed by the learned potential PET-MAD-S 1.6, 4 runs (97 to 103 atoms): 162 to 627 s each on 16 vCPUs (AMD EPYC, Intel Xeon).", "r²SCAN response to a field in the DFT code, 4 runs (97 to 103 atoms): 21 to 25 s each on one H100.", "r²SCAN+rVV10 force constants in the DFT code, along moves proposed by the learned potential PET-MAD-S 1.6, 4 runs (97 to 103 atoms): 165 to 867 s each on 16 vCPUs (AMD EPYC, Intel Xeon)."]}